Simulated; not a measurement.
{"formula": "C10H6F4O4", "space_group": "P2_1/c", "property": "Bader charges", "method": {"name": "r²SCAN+rVV10, with Bader's analysis of the density", "program": "our DFT code", "known_error": "In our tests on over 100 crystals, our DFT code's and VASP's mean charges of an element differed by 0.01 e in the median, and by about 0.3 e at most, in perchlorates, where our DFT code's match a calculation with all the electrons."}, "notes": ["Sites are numbered by element in the order of the structure's list, and are given only where an element's atoms differ by 0.05 e or more.", "A Bader charge is not an oxidation state: in a salt it's usually smaller, and in an alloy it also counts how the atoms share the space.", "Our own script averages the atoms' charges, and gives any maximum of the density on a bond between two like atoms of a non-metal or metalloid to those atoms.", "The remaining notes are on the crystal's structure and ground state.", "In a crystal of molecules, the gap in r²SCAN+rVV10 was typically 35 to 45% narrower than by G₀W₀ in our tests."], "structure": {"cell": {"a": 6.25, "b": 4.607, "c": 17.189, "beta": 107.52}, "sites": [["C", "4e", 0.024, 0.2037, 0.4412], ["C", "4e", 0.0417, 0.0839, 0.878], ["C", "4e", 0.1815, 0.5715, 0.0654], ["C", "4e", 0.205, 0.1275, 0.5082], ["C", "4e", 0.2728, 0.597, 0.304], ["H", "4e", 0.1607, -0.0336, 0.7448], ["H", "4e", 0.2405, 0.8196, 0.3186], ["H", "4e", 0.4469, 0.5699, 0.306], ["O", "4e", 0.1094, 0.0778, 0.1574], ["O", "4e", 0.2401, 0.0991, 0.8652], ["F", "4e", 0.3578, 0.6184, 0.1301], ["F", "4e", 0.4029, 0.2423, 0.0223]], "relaxed_in": "r²SCAN+rVV10", "starting_structure": "a measured one from the Crystallography Open Database"}, "values": {"mean_charges_e": {"C": 0.69, "H": 0.08, "O": -1.17, "F": -0.67}, "charges_of_unlike_sites_e": {"C1": 0.05, "C2": 1.71, "C3": 0.65, "C4": 0.63, "C5": 0.4, "O1": -1.21, "O2": -1.13}, "mean_basin_volumes_Å3": {"C": 7.9, "H": 6.3, "O": 15.2, "F": 14.4}}, "ground_state": {"method": "r²SCAN+rVV10", "program": "our DFT code", "energy_above_hull_meV_per_atom": 318, "magnetic_order": "none"}, "notes_on_the_results": {"notes": ["The remaining notes are on the crystal's structure and ground state.", "Its volume ends 9% smaller than in the measured structure from which it began. The calculation leaves out thermal and zero-point expansion."]}, "run_times": {"this_property": ["Our DFT code, r²SCAN+rVV10 single point with Bader charges (48 atoms, 80 k-points): 35 s on 16 vCPUs (Intel Xeon)."]}}